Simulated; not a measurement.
{"formula": "Ge3Si13", "space_group": "P1", "property": "effective masses", "method": {"name": "r²SCAN without spin–orbit coupling or phonons, as the bare bands' conductivity masses, averaged over each edge's carriers at 300 K", "program": "The DFT code and BoltzTraP2 26.3.1", "known_error": "In our tests against HSE06 with spin–orbit coupling, r²SCAN's mean masses were 8% off for the electrons of 12 semiconductors and 13% off for the holes of nine, which were mostly too light."}, "notes": ["A carrier's mass is the harmonic mean over directions.", "The distance to the next band is the least at one k-point, among the states within 0.1 eV of the edge.", "Coordinates of k are in the reciprocal axes of the conventional cell."], "caution": "Some of these results are doubtful; see the notes after them.", "structure": {"cell": {"a": 6.714, "b": 8.667, "c": 12.257, "alpha": 106.43, "beta": 90, "gamma": 104.97}, "sites": [["Ge", "1a", 0, 0, 0], ["Ge", "1a", 0.0032, 0.497, 0.2536], ["Ge", "1a", 0.1283, 0.8701, 0.1274], ["Ge", "1a", 0.1905, 0.0639, 0.3193], ["Ge", "1a", 0.3793, 0.6246, 0.8759], ["Ge", "1a", 0.8143, 0.4341, 0.9385], ["Si", "1a", 0.0653, 0.1853, 0.6891], ["Si", "1a", 0.0655, 0.6875, 0.4431], ["Si", "1a", 0.13, 0.3708, 0.8758], ["Si", "1a", 0.1901, 0.5599, 0.5647], ["Si", "1a", 0.2516, 0.7503, 0.7496], ["Si", "1a", 0.2558, 0.2512, 0.0017], ["Si", "1a", 0.3173, 0.9346, 0.4436], ["Si", "1a", 0.3197, 0.4359, 0.189], ["Si", "1a", 0.3789, 0.1247, 0.6286], ["Si", "1a", 0.4431, 0.3147, 0.3156], ["Si", "1a", 0.4449, 0.8107, 0.0662], ["Si", "1a", 0.5025, 0.9987, 0.7522], ["Si", "1a", 0.5033, 0.4998, 0.5024], ["Si", "1a", 0.5612, 0.1819, 0.9396], ["Si", "1a", 0.566, 0.6866, 0.1912], ["Si", "1a", 0.6273, 0.3732, 0.626], ["Si", "1a", 0.6268, 0.8721, 0.3786], ["Si", "1a", 0.6854, 0.0616, 0.0664], ["Si", "1a", 0.6932, 0.5614, 0.8108], ["Si", "1a", 0.7492, 0.2452, 0.2538], ["Si", "1a", 0.7527, 0.7488, 0.5031], ["Si", "1a", 0.8139, 0.937, 0.6888], ["Si", "1a", 0.8719, 0.123, 0.3798], ["Si", "1a", 0.8734, 0.6217, 0.1282], ["Si", "1a", 0.9395, 0.8102, 0.8105], ["Si", "1a", 0.9394, 0.3113, 0.5655]], "relaxed_in": "r²SCAN", "starting_structure": "a calculated one from the Open Quantum Materials Database"}, "values": {"electron_mass_mₑ": 0.29, "electron_masses_by_direction_mₑ": {"at 5° from the normal to the bc plane": 0.28, "at 21° from the normal to the ac plane": 0.29, "at 18° from c": 0.3}, "electron_density_of_states_mass_mₑ": 1.1, "effective_density_of_conduction_states_at_300_K_per_cm3": 2.8e+19, "conduction_bottom_at": "near k = (0.41, −0.58, 0.35)", "distance_to_the_next_conduction_band_eV": 0.1, "hole_mass_mₑ": 0.33, "hole_masses_by_direction_mₑ": {"at 17° from the normal to the bc plane": 0.3, "at 15° from b": 0.33, "at 16° from c": 0.36}, "hole_density_of_states_mass_mₑ": 0.92, "effective_density_of_valence_states_at_300_K_per_cm3": 2.2e+19, "valence_top_at": "Γ", "distance_to_the_next_valence_band_eV": 0.0}, "ground_state": {"method": "r²SCAN", "program": "dft", "energy_above_hull_meV_per_atom": 5, "magnetic_order": "none"}, "notes_on_the_results": {"notes": ["A check of the slopes at some points suggests that the interpolation makes the holes about 14% too heavy.", "The remaining notes are on the crystal's structure and ground state.", "At its size, the gap in r²SCAN is typically 20 to 40% too narrow, by our tests, and can be under half the real one."]}, "run_times": {"this_property": ["r²SCAN single point with band energies, 7 runs (32 atoms, 40 k-points): from 11 s (bands at 1 k-point) to 1.7 min (bands at 320 k-points) on 16 vCPUs (AMD EPYC), summing to 7.7 min.", "BoltzTraP2, band interpolation and Boltzmann transport (32 atoms, 7 bands, 594 irreducible k-points): 28 s on 4 vCPUs (AMD EPYC).", "Together these used 2.1 vCPU-hours."]}}